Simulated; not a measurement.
{"formula": "Ga5P3Se2S", "space_group": "Pmm2", "property": "spin–orbit splittings at the band edges", "method": {"name": "r²SCAN with spin–orbit coupling", "program": "dft", "known_error": "In our tests on 11 semiconductors with no atom heavier than tellurium, r²SCAN's split-off energies were typically 5% under the measured ones (in Carrier and Wei, arXiv:cond-mat/0403409), while its gaps are usually too narrow, and its spin splittings have had only one test against measurement (Sakano et al., arXiv:1205.3005)."}, "notes": ["The bands, and so the gap, were made self-consistent with spin–orbit coupling, with no atom moved.", "Coordinates of k are in the reciprocal axes of the conventional cell.", "The remaining notes are on the crystal's structure and ground state.", "The gap in r²SCAN is typically 20 to 30% too narrow, by our tests."], "values": {"r²SCAN_gap_without_the_coupling_eV": 1.76, "r²SCAN_gap_with_the_coupling_eV": 1.75, "valence_top_at": "Γ", "conduction_bottom_at": "zone-boundary point k = (0, 0.5, 0.5)", "valence_spin_splitting_meV": 0, "valence_spin_splitting_coefficient_α_eV_Å": 0.14, "conduction_spin_splitting_meV": 0, "conduction_spin_splitting_coefficient_α_eV_Å": 0.14}, "structure": {"cell": {"a": 3.85, "b": 11.437, "c": 5.493}, "sites": [["Ga", "1a", 0, 0, 0], ["Ga", "2g", 0, 0.3416, 0.0083], ["Ga", "2h", 0.5, 0.1653, 0.4971], ["P", "1c", 0.5, 0, 0.7511], ["P", "2g", 0, 0.1693, 0.2487], ["Se", "2h", 0.5, 0.3456, 0.7293], ["S", "1b", 0, 0.5, 0.2422]], "relaxed_in": "r²SCAN", "starting_structure": "a calculated one, made by putting other elements into a structure from the Materials Project or the Crystallography Open Database and relaxing it with the learned potential PET-OMat"}, "ground_state": {"method": "r²SCAN", "program": "dft", "energy_above_hull_meV_per_atom": 5, "magnetic_order": "none"}, "notes_on_the_results": {"notes": ["Without the coupling, neither edge is a threefold level that lies clear of the other bands, so no split-off energy is given.", "Spins at the valence edge: the band's two branches lie within 1 meV of each other. Near Γ they part by 2αk, with a linear coefficient α of 0.14 eV Å along [1 0 0] and next to nothing across it. The spins keep mostly to one axis, along [0 1 0]. Their component along it makes up 100% of their squared length, with each direction of k weighted by its splitting squared. Rashba's pattern makes up 53% of the spins' squared length, with the same weights.", "Spins at the conduction edge: the band's two branches lie within 1 meV of each other. Near the zone-boundary point k = (0, 0.5, 0.5) they part by 2αk, with a linear coefficient α of 0.14 eV Å along [1 0 0] and next to nothing across it. The spins keep mostly to one axis, along [0 1 0]. Their component along it makes up 96% of their squared length, with each direction of k weighted by its splitting squared. Rashba's pattern makes up 69% of the spins' squared length, with the same weights."]}, "run_times": {"this_property": ["r²SCAN+SOC single point with band energies (11 atoms, 40 k-points, with a search for the band edges over many further k-points): 47 s on 16 vCPUs (AMD EPYC)."]}}